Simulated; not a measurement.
{"material": "amorphous SiO₂/largely crystalline HfO₂ with an oxide layer of 50% Gd and 50% La", "family": "dipole layers between amorphous silica and largely crystalline hafnia", "design": {"dopant": "La", "codopant": "Gd", "share": 50}, "added_cations_1e14_per_cm2": {"Gd": 3.63, "La": 3.63}, "method": "Learned potentials made this structure. NEP89 quenched the two films, and PET-MAD relaxed them, and then, with every mass set to 25 u, melted the middle of the stack at 5000 K, held it at 3200 K for 4.5 ps, cooled it to 1400 K in 9 ps and then to 100 K, and relaxed it. r²SCAN in VASP at 420 eV (PAW, Γ point, dipole correction) then relaxed it for up to 12 steps, towards 0.12 eV/Å. Atoms tagged 0 stayed where the potentials put them, and those tagged 2 moved as one body. A threshold shift is the vacuum step of a blank, which is the same stack with a layer of HfO₂, less this stack's. The learned potential is poor for open 4f shells, so it melted Y in place of Gd, and only the DFT relaxation tells the two apart. There Gd is trivalent, with its 4f electrons held in the core, so their levels are left out of the gap. Our DFT code has no PAW file of Eu, Gd or Yb with 4f in the core, so VASP calculated these cells. The undoped ones are our DFT code's.", "check_against_measurements": "This method missed its check: for six elements, differences between mean shifts were 0.32 V off, where 0.25 was allowed and predicting no change gives 0.44. That supports a large change's direction, and not its size. The other quantities are unchecked. Measured with Gd alone, in other stacks: about −0.35 V from a cap of unknown dose, though +0.11 V without the gate's silicon overlayer (Caraveo-Frescas et al., Applied Physics Letters, 2012).", "limits": "There is no silicon channel, gate metal or fixed charge, and the layer was put at the interface by hand. The potentials have no explicit long-range electrostatics. PET-MAD's energies favour large dipoles more than r²SCAN's do, so it probably exaggerates differences between layers. The slab's free faces can set its gap. The melt's height is fixed by an assumed volume for each oxide, which the added thickness mostly repeats.", "note": "This is one small glass. Its step scatters from glass to glass by 0.6 to 1.2 V, depending on the layer, so only the mean of many is a prediction. A state's shares are of its weight inside VASP's PAW spheres, and another division would give other shares.", "zero_of_the_shifts": "The blank only adds HfO₂ to HfO₂, which should shift nothing, yet its vacuum step lies 0.26 ± 0.05 V from that of the stack with no layer, for an unknown cause. So the zero of these shifts is unsure by about that much, and those from the blank were mostly more negative than the measured ones.", "threshold_shift_of_all_cells_V": {"mean": -0.617, "standard_error": 0.077, "cells": 128, "mean_from_the_stack_with_no_layer": -0.352}, "r2SCAN": {"vacuum_step_hafnia_less_silica_eV": 0.335, "slab_gap_eV": 3.873, "highest_filled_state_shares": {"O": 0.91, "Si": 0.0, "Hf": 0.07, "La": 0.02, "Gd": 0.01}, "lowest_empty_state_shares": {"O": 0.23, "Si": 0.06, "Hf": 0.16, "La": 0.42, "Gd": 0.13}, "threshold_shift_V": -2.111, "largest_force_left_eV_per_angstrom": 0.304, "dopants": {"Gd": {"effective_coordination_number": 4.95, "oxygen_bond_angstrom": 2.256, "share_of_its_oxygens_on_Si": 0.21, "share_of_its_oxygens_on_Hf": 0.84}, "La": {"effective_coordination_number": 6.04, "oxygen_bond_angstrom": 2.466, "share_of_its_oxygens_on_Si": 0.55, "share_of_its_oxygens_on_Hf": 0.6}}, "Si_O_Si_bridges": 42, "oxygens_on_one_Si": 12, "O_O_bonds": 0}, "structure_from_the_learned_potentials": {"cell_angstrom": [10.5, 10.5, 30.0], "elements": "O O Si O Si Si Si O O O O Si O O O O O O O Si O Si O Si O Si Si O O Si O Si O O O O O Si O O Si O Si Si O O Si O O O O Si Si O O O Si O Si O O O O O O O O Si O Si Si O O O O O Hf O O Hf Hf Hf O O Hf O O O O O Hf O O Hf Hf Hf Hf O O O O O Hf O Hf O O O Hf O O O O O O O Hf Hf Hf Hf Hf O Hf Hf O O O O O O Hf O O Hf O O O Hf O O Hf O O O O La La La O O O Gd Gd Gd O O O O La Gd O O O O", "tags": "10101110010010010110101010010010010000111011101000000100111001110110001011212111111121122221121212111121122121122222111111212111111121111221111111111111111111111111", "positions_angstrom": [[3.435, 1.157, 10.015], [4.858, 1.587, 7.715], [5.3, 7.259, 9.41], [4.294, 5.002, 6.793], [2.139, 2.065, 16.541], [3.484, 0.352, 11.421], [2.256, 4.714, 15.209], [9.667, 4.363, 6.198], [8.791, 8.791, 8.341], [3.56, 1.339, 12.652], [9.619, 6.216, 7.861], [8.195, 3.984, 6.819], [2.454, 5.088, 13.646], [8.882, 0.385, 5.246], [7.023, 5.058, 6.462], [9.163, 5.078, 10.501], [2.601, 3.229, 5.982], [2.275, 9.745, 11.701], [8.459, 2.69, 10.798], [2.325, 1.642, 6.083], [9.726, 6.609, 12.604], [7.65, 1.052, 6.092], [3.022, 7.207, 12.252], [9.894, 7.629, 8.598], [3.747, 9.087, 13.918], [5.708, 5.776, 7.05], [1.197, 8.036, 6.322], [3.934, 4.809, 11.507], [0.794, 8.129, 7.919], [0.125, 5.529, 6.767], [6.058, 8.695, 9.392], [8.999, 10.402, 8.347], [2.305, 1.253, 7.686], [0.777, 5.182, 15.662], [0.942, 1.291, 5.34], [7.701, 0.554, 7.644], [5.988, 5.991, 8.638], [3.509, 1.893, 8.592], [6.797, 0.631, 10.455], [7.208, 8.856, 11.747], [2.657, 5.621, 12.15], [0.524, 9.231, 5.469], [6.24, 9.618, 10.728], [2.529, 8.628, 12.936], [6.142, 5.342, 13.01], [8.339, 3.732, 8.415], [10.239, 6.033, 11.213], [3.242, 3.494, 8.602], [4.696, 9.592, 7.158], [5.389, 7.23, 6.389], [7.774, 2.646, 6.04], [4.857, 0.524, 6.457], [4.173, 8.086, 7.066], [6.549, 4.357, 10.566], [3.883, 7.493, 8.56], [3.593, 0.827, 5.474], [8.055, 4.027, 10.004], [3.275, 0.984, 20.105], [5.528, 5.222, 11.522], [1.544, 5.079, 7.427], [6.196, 0.616, 5.559], [8.473, 9.992, 16.275], [4.786, 9.834, 11.402], [10.181, 7.386, 10.189], [0.556, 6.672, 5.701], [9.27, 0.32, 9.915], [1.268, 5.457, 11.283], [10.387, 0.167, 5.826], [2.803, 8.039, 6.206], [2.924, 4.26, 7.197], [8.253, 1.132, 10.961], [10.269, 0.291, 7.437], [5.091, 2.776, 21.492], [8.544, 1.101, 21.982], [6.146, 4.53, 22.93], [8.662, 2.273, 15.138], [1.871, 6.276, 23.907], [5.064, 6.281, 21.474], [2.031, 2.952, 17.92], [1.491, 6.391, 20.233], [10.237, 10.219, 17.175], [4.144, 0.575, 18.306], [8.814, 1.41, 17.982], [8.521, 8.032, 21.967], [9.556, 1.028, 23.684], [7.636, 2.692, 20.239], [0.613, 1.076, 20.59], [6.144, 1.03, 22.937], [8.342, 2.777, 24.031], [3.2, 8.028, 23.868], [7.034, 6.282, 22.312], [5.383, 5.672, 18.321], [6.344, 7.368, 15.894], [1.871, 9.774, 23.91], [4.107, 8.025, 21.971], [7.034, 2.779, 22.312], [1.585, 2.893, 20.157], [8.34, 6.272, 24.027], [10.069, 6.305, 19.264], [10.194, 3.018, 19.294], [10.036, 9.769, 19.087], [2.281, 6.085, 18.414], [9.558, 4.528, 23.672], [2.13, 10.05, 18.293], [7.006, 5.862, 17.167], [3.196, 1.026, 23.858], [0.119, 2.77, 22.968], [7.739, 6.283, 20.39], [7.034, 9.78, 22.315], [8.526, 4.455, 21.962], [2.611, 6.303, 22.024], [8.339, 9.774, 24.037], [0.118, 6.275, 22.971], [0.118, 9.774, 22.98], [6.143, 8.03, 22.938], [0.831, 4.523, 24.744], [4.14, 4.522, 22.011], [4.153, 1.032, 22.036], [6.614, 9.161, 17.016], [9.147, 4.657, 20.028], [3.799, 4.583, 18.133], [8.209, 4.49, 18.19], [9.556, 8.028, 23.68], [8.898, 7.987, 19.92], [3.198, 4.53, 23.856], [2.97, 8.103, 20.047], [6.197, 9.916, 15.047], [2.614, 9.796, 22.045], [7.827, 9.831, 20.348], [0.729, 1.295, 16.376], [7.905, 0.507, 14.458], [5.094, 9.775, 21.434], [0.83, 1.028, 24.754], [9.103, 1.069, 19.959], [0.452, 8.12, 20.672], [6.35, 1.77, 13.981], [0.677, 4.598, 20.834], [1.87, 2.775, 23.905], [0.83, 8.022, 24.752], [6.147, 0.483, 17.973], [1.569, 9.779, 20.236], [3.188, 4.354, 20.102], [0.632, 8.512, 16.612], [2.585, 2.737, 22.024], [1.074, 8.446, 13.587], [9.97, 7.141, 15.056], [9.877, 3.49, 16.795], [9.752, 9.054, 12.091], [5.396, 6.772, 10.951], [6.293, 4.023, 16.381], [3.411, 1.064, 16.415], [6.787, 2.613, 18.148], [7.136, 3.816, 14.479], [2.726, 8.032, 17.568], [7.767, 7.804, 18.065], [8.428, 5.395, 15.6], [4.601, 9.106, 17.522], [8.599, 8.955, 13.969], [6.048, 7.899, 13.664], [4.472, 0.732, 14.447], [8.685, 0.72, 12.459], [4.616, 2.651, 18.285], [2.285, 3.06, 15.268], [3.417, 5.258, 16.173]]}, "structure_after_r2SCAN": {"cell_angstrom": [10.5, 10.5, 30.0], "elements": "O O Si O Si Si Si O O O O Si O O O O O O O Si O Si O Si O Si Si O O Si O Si O O O O O Si O O Si O Si Si O O Si O O O O Si Si O O O Si O Si O O O O O O O O Si O Si Si O O O O O Hf O O Hf Hf Hf O O Hf O O O O O Hf O O Hf Hf Hf Hf O O O O O Hf O Hf O O O Hf O O O O O O O Hf Hf Hf Hf Hf O Hf Hf O O O O O O Hf O O Hf O O O Hf O O Hf O O O O La La La O O O Gd Gd Gd O O O O La Gd O O O O", "tags": "10101110010010010110101010010010010000111011101000000100111001110110001011212111111121122221121212111121122121122222111111212111111121111221111111111111111111111111", "positions_angstrom": [[3.421, 1.156, 10.007], [4.858, 1.587, 7.715], [5.286, 7.244, 9.421], [4.294, 5.002, 6.793], [2.056, 2.011, 16.523], [3.46, 0.315, 11.399], [2.188, 4.64, 15.171], [9.667, 4.363, 6.198], [8.791, 8.791, 8.341], [3.519, 1.282, 12.646], [9.619, 6.216, 7.861], [8.195, 3.984, 6.819], [2.399, 5.022, 13.608], [8.882, 0.385, 5.246], [7.023, 5.058, 6.462], [9.03, 5.103, 10.531], [2.601, 3.229, 5.982], [2.262, 9.686, 11.638], [8.403, 2.678, 10.79], [2.325, 1.642, 6.083], [9.71, 6.623, 12.601], [7.65, 1.052, 6.092], [2.882, 7.126, 12.14], [9.894, 7.629, 8.598], [3.776, 8.96, 13.807], [5.708, 5.776, 7.05], [1.197, 8.036, 6.322], [3.847, 4.743, 11.446], [0.794, 8.129, 7.919], [0.125, 5.529, 6.767], [6.07, 8.658, 9.392], [8.999, 10.402, 8.347], [2.305, 1.253, 7.686], [0.744, 5.192, 15.642], [0.942, 1.291, 5.34], [7.701, 0.554, 7.644], [5.988, 5.991, 8.638], [3.509, 1.893, 8.592], [6.803, 0.593, 10.433], [7.198, 8.827, 11.749], [2.559, 5.533, 12.099], [0.524, 9.231, 5.469], [6.238, 9.59, 10.726], [2.51, 8.554, 12.867], [6.044, 5.282, 12.98], [8.339, 3.732, 8.415], [10.171, 6.009, 11.209], [3.242, 3.494, 8.602], [4.696, 9.592, 7.158], [5.389, 7.23, 6.389], [7.774, 2.646, 6.04], [4.857, 0.524, 6.457], [4.173, 8.086, 7.066], [6.452, 4.299, 10.524], [3.883, 7.493, 8.56], [3.593, 0.827, 5.474], [7.982, 4.01, 10.001], [3.299, 0.904, 20.086], [5.435, 5.164, 11.493], [1.544, 5.079, 7.427], [6.196, 0.616, 5.559], [8.4, 9.933, 16.269], [4.77, 9.818, 11.35], [10.169, 7.363, 10.182], [0.556, 6.672, 5.701], [9.279, 0.33, 9.905], [1.16, 5.334, 11.248], [10.387, 0.167, 5.826], [2.803, 8.039, 6.206], [2.924, 4.26, 7.197], [8.244, 1.114, 10.96], [10.269, 0.291, 7.437], [5.105, 2.73, 21.467], [8.551, 1.052, 21.949], [6.153, 4.485, 22.887], [8.64, 2.189, 15.116], [1.878, 6.231, 23.864], [5.075, 6.235, 21.441], [1.98, 2.917, 17.89], [1.493, 6.37, 20.226], [10.141, 10.191, 17.2], [4.098, 0.518, 18.274], [8.81, 1.334, 17.972], [8.52, 7.985, 21.934], [9.564, 0.983, 23.642], [7.638, 2.64, 20.229], [0.628, 1.039, 20.588], [6.152, 0.985, 22.894], [8.35, 2.732, 23.988], [3.208, 7.983, 23.825], [7.041, 6.237, 22.269], [5.376, 5.53, 18.278], [6.345, 7.287, 15.88], [1.879, 9.729, 23.868], [4.125, 7.98, 21.95], [7.042, 2.734, 22.269], [1.575, 2.862, 20.168], [8.348, 6.227, 23.984], [10.081, 6.288, 19.254], [10.175, 2.957, 19.313], [10.028, 9.738, 19.105], [2.293, 6.024, 18.412], [9.565, 4.483, 23.629], [2.098, 10.027, 18.289], [7.004, 5.799, 17.172], [3.204, 0.981, 23.815], [0.127, 2.725, 22.926], [7.753, 6.241, 20.358], [7.042, 9.735, 22.272], [8.532, 4.414, 21.927], [2.628, 6.258, 21.987], [8.347, 9.729, 23.995], [0.126, 6.23, 22.928], [0.126, 9.729, 22.937], [6.151, 7.985, 22.896], [0.839, 4.478, 24.702], [4.158, 4.475, 21.982], [4.171, 0.982, 22.012], [6.572, 9.094, 16.994], [9.172, 4.636, 20.01], [3.75, 4.5, 18.111], [8.228, 4.463, 18.178], [9.564, 7.983, 23.638], [8.899, 7.956, 19.908], [3.206, 4.485, 23.814], [2.951, 8.071, 20.008], [6.188, 9.809, 15.008], [2.638, 9.743, 22.02], [7.819, 9.785, 20.324], [0.659, 1.215, 16.388], [7.882, 0.435, 14.457], [5.106, 9.721, 21.41], [0.838, 0.983, 24.711], [9.129, 1.043, 19.96], [0.457, 8.091, 20.668], [6.322, 1.667, 13.972], [0.685, 4.575, 20.805], [1.878, 2.73, 23.862], [0.837, 7.977, 24.709], [6.102, 0.396, 17.946], [1.578, 9.742, 20.238], [3.205, 4.267, 20.076], [0.511, 8.474, 16.625], [2.602, 2.686, 21.993], [1.078, 8.455, 13.587], [9.918, 7.116, 15.073], [9.84, 3.433, 16.764], [9.797, 9.061, 12.104], [5.334, 6.727, 10.948], [6.309, 3.952, 16.365], [3.336, 1.028, 16.392], [6.757, 2.551, 18.154], [7.095, 3.744, 14.445], [2.634, 8.009, 17.512], [7.729, 7.749, 18.053], [8.404, 5.345, 15.588], [4.545, 9.064, 17.396], [8.627, 8.95, 13.954], [6.075, 7.81, 13.662], [4.427, 0.628, 14.466], [8.667, 0.702, 12.454], [4.554, 2.564, 18.217], [2.098, 2.992, 15.224], [3.39, 5.097, 16.129]]}, "run_times": ["melt and quench of 2 cells with the learned potential PET-MAD, 64 runs (164 atoms): 2,233 to 5,214 s each on 4 vCPUs (AMD EPYC, Intel Xeon).", "r²SCAN relaxation in VASP, 128 runs (164 atoms): 1,324 to 6,794 s each on 16 vCPUs (AMD EPYC, Intel Xeon).", "HSE06 single point in VASP, 4 runs (164 atoms): 1,535 to 2,508 s each on 16 vCPUs (AMD EPYC)."]}